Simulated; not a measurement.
{"material": "amorphous Hf₀.₈P₀.₂O₂.₁ on GaN", "family": "amorphous insulators on GaN and silicon carbide", "design": {"channel": "GaN", "host": "Hf", "guest": "P", "share": 0.2, "nitrogen": 0}, "what": "one periodic stack of amorphous Hf₀.₈P₀.₂O₂.₁ and GaN(0001), with two interfaces", "formula": "Ga120Hf24H18N120O72P6", "method": "Quenched from the melt with the learned potential PET-MAD, and partly relaxed in r²SCAN with the channel's inner planes held. The barriers use this stack's line-up, HSE06 edges for the channel, and dielectric-dependent PBE0 edges for the vibrating glass. The channel is two mirrored halves, whose backs are capped with hydrogen and face each other across a gap.", "check_against_measurements": {"summary": "Barriers for holes were compared with 18 photoemission values from three groups, mostly of simple oxides on GaN. A change of insulator within one group's values was 0.63 eV off, against 1.03 eV for predicting no change, but among the metal oxides alone it was hardly better than predicting no change. Barriers for electrons failed the same check (1.6 eV off, no better than no change), and oxynitrides, the interface's own dipole and the other properties are unchecked.", "properties": {"barrier for holes": {"bar": "missed, with an error in a change of 0.63 eV, where 0.5 was allowed and predicting no change gives 1.03", "least_change_taken_as_resolved": "0.65 eV"}}, "failed": {"barrier for electrons": "an error in a change of 1.63 eV, against a bar of 0.50 and 1.60 for predicting no change"}}, "known_limit": "Against 12 measured cases on GaN and SiC, ten of this method's conduction edges were within about 0.8 eV, as often high as low. MgO's was about 3 eV too low, and that of an oxide of Al and Ti 1.5 eV too high. So a change in the barrier for electrons between insulators was no better than predicting none.", "caveats": ["By our own rule, a cell is partly crystallised if its cations' strongest Bragg peak is over half a perfect crystal's. Glassy ones have 0.15 to 0.4 of it, and some lie between.", "The hybrid's gaps of these glasses can miss those of real films by about 2 eV either way. Silica's is 9.9 eV against a measured 8.9 (Afanas'ev and Stesmans, 2000), and MgO's barriers on GaN are 2.3 eV for holes and 0.1 for electrons, against a measured 1.2 and 2.8 (Supardan and colleagues, 2019)."], "against_photoemission": "This very pair wasn't compared. In the check's HfO₂ on GaN, the barrier for holes is 0.31 eV above the median of 2 series of measurements (whose values span 1.3 eV). This design may miss by another amount.", "quench_ps": 13.8, "partly_crystallised": false, "strongest_bragg_peak_of_the_cations": 0.309, "barriers_ev": {"electrons": 2.659, "holes": 1.144}, "r2scan_gap_at_one_k_point_ev": 2.289, "largest_force_left_ev_angstrom": 0.056, "structure_from_learned_potential": {"lattice_angstrom": [[9.567, 5.524, 0.0], [-9.567, 5.524, 0.0], [0.0, 0.0, 44.105]], "sites_fractional": [["Ga", 0.9976, 0.5005, 0.6284], ["Ga", 0.1617, 0.8359, 0.6348], ["Ga", 0.004, 0.0043, 0.6348], ["Ga", 0.1681, 0.3336, 0.6351], ["Ga", 0.3305, 0.6664, 0.6353], ["Ga", 0.335, 0.1715, 0.6381], ["Ga", 0.4943, 0.5038, 0.6363], ["Ga", 0.6639, 0.8344, 0.6392], ["Ga", 0.4902, 0.9963, 0.6363], ["Ga", 0.6598, 0.3301, 0.6351], ["Ga", 0.8305, 0.6716, 0.6355], ["Ga", 0.8223, 0.1613, 0.6372], ["N", 0.1643, 0.6688, 0.6207], ["N", 0.3284, 0.0026, 0.6218], ["N", 0.1694, 0.1699, 0.6207], ["N", 0.3288, 0.5017, 0.6204], ["N", 0.4977, 0.8325, 0.622], ["N", 0.4966, 0.3384, 0.6216], ["N", 0.6631, 0.6689, 0.6219], ["N", 0.8324, 0.9989, 0.6226], ["N", 0.6582, 0.1626, 0.6208], ["N", 0.8301, 0.5018, 0.6222], ["N", 0.9965, 0.8338, 0.6203], ["N", 0.9952, 0.3303, 0.6231], ["Ga", 0.1684, 0.6687, 0.5761], ["Ga", 0.3335, 0.0015, 0.5775], ["Ga", 0.1679, 0.1668, 0.5771], ["Ga", 0.3334, 0.5003, 0.5768], ["Ga", 0.5008, 0.8337, 0.5777], ["Ga", 0.4985, 0.3338, 0.5776], ["Ga", 0.6656, 0.6674, 0.5777], ["Ga", 0.8327, 0.9989, 0.578], ["Ga", 0.6653, 0.1656, 0.5772], ["Ga", 0.8309, 0.5003, 0.5766], ["Ga", 0.9996, 0.8336, 0.5767], ["Ga", 0.9993, 0.3306, 0.5769], ["N", 0.0, 0.5, 0.5628], ["N", 0.1667, 0.8333, 0.5628], ["N", 0.0, 0.0, 0.5628], ["N", 0.1667, 0.3333, 0.5628], ["N", 0.3333, 0.6667, 0.5628], ["N", 0.3333, 0.1667, 0.5628], ["N", 0.5, 0.5, 0.5628], ["N", 0.6667, 0.8333, 0.5628], ["N", 0.5, 0.0, 0.5628], ["N", 0.6667, 0.3333, 0.5628], ["N", 0.8333, 0.6667, 0.5628], ["N", 0.8333, 0.1667, 0.5628], ["Ga", 0.0, 0.5, 0.5184], ["Ga", 0.1667, 0.8333, 0.5184], ["Ga", 0.0, 0.0, 0.5184], ["Ga", 0.1667, 0.3333, 0.5184], ["Ga", 0.3333, 0.6667, 0.5184], ["Ga", 0.3333, 0.1667, 0.5184], ["Ga", 0.5, 0.5, 0.5184], ["Ga", 0.6667, 0.8333, 0.5184], ["Ga", 0.5, 0.0, 0.5184], ["Ga", 0.6667, 0.3333, 0.5184], ["Ga", 0.8333, 0.6667, 0.5184], ["Ga", 0.8333, 0.1667, 0.5184], ["N", 0.1667, 0.6667, 0.5039], ["N", 0.3333, 1.0, 0.5039], ["N", 0.1667, 0.1667, 0.5039], ["N", 0.3333, 0.5, 0.5039], ["N", 0.5, 0.8333, 0.5039], ["N", 0.5, 0.3333, 0.5039], ["N", 0.6667, 0.6667, 0.5039], ["N", 0.8333, 1.0, 0.5039], ["N", 0.6667, 0.1667, 0.5039], ["N", 0.8333, 0.5, 0.5039], ["N", 0.0, 0.8333, 0.5039], ["N", 1.0, 0.3333, 0.5039], ["Ga", 0.1667, 0.6667, 0.4595], ["Ga", 0.3333, 1.0, 0.4595], ["Ga", 0.1667, 0.1667, 0.4595], ["Ga", 0.3333, 0.5, 0.4595], ["Ga", 0.5, 0.8333, 0.4595], ["Ga", 0.5, 0.3333, 0.4595], ["Ga", 0.6667, 0.6667, 0.4595], ["Ga", 0.8333, 1.0, 0.4595], ["Ga", 0.6667, 0.1667, 0.4595], ["Ga", 0.8333, 0.5, 0.4595], ["Ga", 0.0, 0.8333, 0.4595], ["Ga", 1.0, 0.3333, 0.4595], ["N", 0.0, 0.5, 0.445], ["N", 0.1667, 0.8333, 0.445], ["N", 0.0, 0.0, 0.445], ["N", 0.1667, 0.3333, 0.445], ["N", 0.3333, 0.6667, 0.445], ["N", 0.3333, 0.1667, 0.445], ["N", 0.5, 0.5, 0.445], ["N", 0.6667, 0.8333, 0.445], ["N", 0.5, 0.0, 0.445], ["N", 0.6667, 0.3333, 0.445], ["N", 0.8333, 0.6667, 0.445], ["N", 0.8333, 0.1667, 0.445], ["Ga", 0.0, 0.5, 0.4006], ["Ga", 0.1667, 0.8333, 0.4006], ["Ga", 0.0, 0.0, 0.4006], ["Ga", 0.1667, 0.3333, 0.4006], ["Ga", 0.3333, 0.6667, 0.4006], ["Ga", 0.3333, 0.1667, 0.4006], ["Ga", 0.5, 0.5, 0.4006], ["Ga", 0.6667, 0.8333, 0.4006], ["Ga", 0.5, 0.0, 0.4006], ["Ga", 0.6667, 0.3333, 0.4006], ["Ga", 0.8333, 0.6667, 0.4006], ["Ga", 0.8333, 0.1667, 0.4006], ["N", 0.1667, 0.6667, 0.3861], ["N", 0.3333, 1.0, 0.3861], ["N", 0.1667, 0.1667, 0.3861], ["N", 0.3333, 0.5, 0.3861], ["N", 0.5, 0.8333, 0.3861], ["N", 0.5, 0.3333, 0.3861], ["N", 0.6667, 0.6667, 0.3861], ["N", 0.8333, 1.0, 0.3861], ["N", 0.6667, 0.1667, 0.3861], ["N", 0.8333, 0.5, 0.3861], ["N", 0.0, 0.8333, 0.3861], ["N", 1.0, 0.3333, 0.3861], ["H", 0.3333, 1.0, 0.363], ["H", 0.1667, 0.1667, 0.363], ["H", 0.3333, 0.5, 0.363], ["H", 0.5, 0.8333, 0.363], ["H", 0.6667, 0.6667, 0.363], ["H", 0.6667, 0.1667, 0.363], ["H", 0.8333, 0.5, 0.363], ["H", 0.0, 0.8333, 0.363], ["H", 1.0, 0.3333, 0.363], ["Ga", 0.9977, 0.5023, 0.0029], ["Ga", 0.1715, 0.8324, 0.0013], ["Ga", 0.0016, 0.0005, 0.0003], ["Ga", 0.1714, 0.3353, 0.0024], ["Ga", 0.3369, 0.668, 0.0006], ["Ga", 0.3335, 0.1652, 0.9993], ["Ga", 0.5027, 0.5002, 0.9992], ["Ga", 0.6724, 0.8461, 0.999], ["Ga", 0.497, 0.9966, 0.9986], ["Ga", 0.6662, 0.3321, 0.0008], ["Ga", 0.8367, 0.6687, 0.0007], ["Ga", 0.8452, 0.174, 0.999], ["N", 0.1693, 0.6656, 0.0156], ["N", 0.335, 0.0005, 0.0153], ["N", 0.1679, 0.1659, 0.0147], ["N", 0.339, 0.5024, 0.0146], ["N", 0.5024, 0.8342, 0.0147], ["N", 0.4995, 0.333, 0.0144], ["N", 0.6689, 0.673, 0.0123], ["N", 0.8392, 0.0067, 0.0148], ["N", 0.6705, 0.164, 0.0124], ["N", 0.8305, 0.5007, 0.0163], ["N", 0.0036, 0.8345, 0.0149], ["N", 0.0046, 0.3384, 0.0154], ["Ga", 0.1674, 0.6669, 0.0594], ["Ga", 0.3339, 0.0003, 0.0589], ["Ga", 0.167, 0.1658, 0.0588], ["Ga", 0.3347, 0.5008, 0.0589], ["Ga", 0.5005, 0.8339, 0.0586], ["Ga", 0.4996, 0.3331, 0.0586], ["Ga", 0.6668, 0.6678, 0.0579], ["Ga", 0.8341, 0.001, 0.0588], ["Ga", 0.6671, 0.1656, 0.0578], ["Ga", 0.8327, 0.5001, 0.0597], ["Ga", 0.0007, 0.8336, 0.0589], ["Ga", 0.0001, 0.3334, 0.0594], ["N", 0.0, 0.5, 0.0734], ["N", 0.1667, 0.8333, 0.0734], ["N", 0.0, 0.0, 0.0734], ["N", 0.1667, 0.3333, 0.0734], ["N", 0.3333, 0.6667, 0.0734], ["N", 0.3333, 0.1667, 0.0734], ["N", 0.5, 0.5, 0.0734], ["N", 0.6667, 0.8333, 0.0734], ["N", 0.5, 0.0, 0.0734], ["N", 0.6667, 0.3333, 0.0734], ["N", 0.8333, 0.6667, 0.0734], ["N", 0.8333, 0.1667, 0.0734], ["Ga", 0.0, 0.5, 0.1178], ["Ga", 0.1667, 0.8333, 0.1178], ["Ga", 0.0, 0.0, 0.1178], ["Ga", 0.1667, 0.3333, 0.1178], ["Ga", 0.3333, 0.6667, 0.1178], ["Ga", 0.3333, 0.1667, 0.1178], ["Ga", 0.5, 0.5, 0.1178], ["Ga", 0.6667, 0.8333, 0.1178], ["Ga", 0.5, 0.0, 0.1178], ["Ga", 0.6667, 0.3333, 0.1178], ["Ga", 0.8333, 0.6667, 0.1178], ["Ga", 0.8333, 0.1667, 0.1178], ["N", 0.1667, 0.6667, 0.1323], ["N", 0.3333, 1.0, 0.1323], ["N", 0.1667, 0.1667, 0.1323], ["N", 0.3333, 0.5, 0.1323], ["N", 0.5, 0.8333, 0.1323], ["N", 0.5, 0.3333, 0.1323], ["N", 0.6667, 0.6667, 0.1323], ["N", 0.8333, 1.0, 0.1323], ["N", 0.6667, 0.1667, 0.1323], ["N", 0.8333, 0.5, 0.1323], ["N", 0.0, 0.8333, 0.1323], ["N", 1.0, 0.3333, 0.1323], ["Ga", 0.1667, 0.6667, 0.1767], ["Ga", 0.3333, 1.0, 0.1767], ["Ga", 0.1667, 0.1667, 0.1767], ["Ga", 0.3333, 0.5, 0.1767], ["Ga", 0.5, 0.8333, 0.1767], ["Ga", 0.5, 0.3333, 0.1767], ["Ga", 0.6667, 0.6667, 0.1767], ["Ga", 0.8333, 1.0, 0.1767], ["Ga", 0.6667, 0.1667, 0.1767], ["Ga", 0.8333, 0.5, 0.1767], ["Ga", 0.0, 0.8333, 0.1767], ["Ga", 1.0, 0.3333, 0.1767], ["N", 0.0, 0.5, 0.1912], ["N", 0.1667, 0.8333, 0.1912], ["N", 0.0, 0.0, 0.1912], ["N", 0.1667, 0.3333, 0.1912], ["N", 0.3333, 0.6667, 0.1912], ["N", 0.3333, 0.1667, 0.1912], ["N", 0.5, 0.5, 0.1912], ["N", 0.6667, 0.8333, 0.1912], ["N", 0.5, 0.0, 0.1912], ["N", 0.6667, 0.3333, 0.1912], ["N", 0.8333, 0.6667, 0.1912], ["N", 0.8333, 0.1667, 0.1912], ["Ga", 0.0, 0.5, 0.2355], ["Ga", 0.1667, 0.8333, 0.2355], ["Ga", 0.0, 0.0, 0.2355], ["Ga", 0.1667, 0.3333, 0.2355], ["Ga", 0.3333, 0.6667, 0.2355], ["Ga", 0.3333, 0.1667, 0.2355], ["Ga", 0.5, 0.5, 0.2355], ["Ga", 0.6667, 0.8333, 0.2355], ["Ga", 0.5, 0.0, 0.2355], ["Ga", 0.6667, 0.3333, 0.2355], ["Ga", 0.8333, 0.6667, 0.2355], ["Ga", 0.8333, 0.1667, 0.2355], ["N", 0.1667, 0.6667, 0.2501], ["N", 0.3333, 1.0, 0.2501], ["N", 0.1667, 0.1667, 0.2501], ["N", 0.3333, 0.5, 0.2501], ["N", 0.5, 0.8333, 0.2501], ["N", 0.5, 0.3333, 0.2501], ["N", 0.6667, 0.6667, 0.2501], ["N", 0.8333, 1.0, 0.2501], ["N", 0.6667, 0.1667, 0.2501], ["N", 0.8333, 0.5, 0.2501], ["N", 0.0, 0.8333, 0.2501], ["N", 1.0, 0.3333, 0.2501], ["H", 0.3333, 1.0, 0.2732], ["H", 0.1667, 0.1667, 0.2732], ["H", 0.3333, 0.5, 0.2732], ["H", 0.5, 0.8333, 0.2732], ["H", 0.6667, 0.6667, 0.2732], ["H", 0.6667, 0.1667, 0.2732], ["H", 0.8333, 0.5, 0.2732], ["H", 0.0, 0.8333, 0.2732], ["H", 1.0, 0.3333, 0.2732], ["O", 0.382, 0.0962, 0.7922], ["Hf", 0.2733, 0.7834, 0.7049], ["O", 0.4477, 0.857, 0.7309], ["O", 0.3321, 0.6727, 0.9586], ["O", 0.1396, 0.813, 0.6764], ["O", 0.6688, 0.9143, 0.9009], ["Hf", 0.0819, 0.3843, 0.7705], ["Hf", 0.6552, 0.6566, 0.706], ["O", 0.6473, 0.8327, 0.6817], ["O", 0.6822, 0.9131, 0.9593], ["O", 0.5846, 0.3904, 0.7764], ["O", 0.5684, 0.0743, 0.9138], ["O", 0.6431, 0.1282, 0.7985], ["O", 0.8859, 0.6592, 0.7911], ["O", 0.69, 0.7913, 0.8423], ["O", 0.4987, 0.4752, 0.9573], ["O", 0.3075, 0.7782, 0.9052], ["P", 0.0657, 0.2905, 0.9379], ["O", 0.0937, 0.4258, 0.9218], ["Hf", 0.4403, 0.4416, 0.7672], ["O", 0.6185, 0.1638, 0.7282], ["Hf", 0.1762, 0.8035, 0.8702], ["O", 0.1282, 0.972, 0.7807], ["O", 0.1806, 0.9354, 0.9057], ["O", 0.6505, 0.1392, 0.8605], ["O", 0.7396, 0.0064, 0.7403], ["O", 0.0477, 0.0311, 0.7296], ["Hf", 0.3807, 0.7203, 0.7673], ["O", 0.4325, 0.4336, 0.9002], ["O", 0.0482, 0.1767, 0.9161], ["O", 0.6438, 0.3143, 0.6752], ["O", 0.2742, 0.2415, 0.7796], ["Hf", 0.0151, 0.8377, 0.9353], ["O", 0.282, 0.8096, 0.7829], ["O", 0.5494, 0.3081, 0.8362], ["O", 0.2291, 0.6101, 0.7324], ["O", 0.9442, 0.1715, 0.775], ["Hf", 0.3095, 0.5033, 0.7064], ["O", 0.5313, 0.6703, 0.9232], ["O", 0.6539, 0.4888, 0.7192], ["O", 0.3057, 0.5135, 0.7811], ["Hf", 0.2004, 0.1916, 0.7067], ["Hf", 0.1617, 0.6321, 0.935], ["O", 0.0576, 0.0188, 0.6752], ["P", 0.0239, 0.4998, 0.8234], ["Hf", 0.7529, 0.1823, 0.7621], ["O", 0.1007, 0.7802, 0.7317], ["Hf", 0.5617, 0.3718, 0.8793], ["O", 0.4845, 0.5433, 0.677], ["O", 0.4899, 0.6202, 0.7366], ["O", 0.9831, 0.5107, 0.9612], ["O", 0.0757, 0.5736, 0.7916], ["Hf", 0.8257, 0.7569, 0.8664], ["O", 0.6836, 0.3449, 0.96], ["Hf", 0.5012, 0.1079, 0.8282], ["O", 0.865, 0.4417, 0.8258], ["O", 0.0037, 0.6566, 0.9101], ["O", 0.9711, 0.967, 0.959], ["O", 0.8327, 0.7079, 0.6768], ["O", 0.4495, 0.9578, 0.9584], ["O", 0.1844, 0.3337, 0.9608], ["O", 0.5429, 0.7979, 0.7984], ["O", 0.6715, 0.543, 0.9139], ["O", 0.1537, 0.3367, 0.7315], ["O", 0.3363, 0.9405, 0.848], ["O", 0.3096, 0.1047, 0.7385], ["O", 0.8792, 0.8589, 0.9058], ["Hf", 0.3691, 0.0509, 0.9269], ["O", 0.3247, 0.139, 0.9587], ["O", 0.1045, 0.6085, 0.8483], ["O", 0.8242, 0.181, 0.9031], ["O", 0.3858, 0.3579, 0.7242], ["O", 0.01, 0.8116, 0.8525], ["P", 0.6917, 0.1764, 0.8933], ["O", 0.7925, 0.8564, 0.7927], ["Hf", 0.8189, 0.4911, 0.9352], ["P", 0.5274, 0.5333, 0.9251], ["O", 0.5998, 0.6063, 0.8009], ["O", 0.4299, 0.1879, 0.8934], ["O", 0.9053, 0.3722, 0.7565], ["O", 0.8252, 0.7998, 0.7306], ["O", 0.4456, 0.9467, 0.6775], ["Hf", 0.7232, 0.4952, 0.8094], ["O", 0.7183, 0.3332, 0.8979], ["O", 0.1974, 0.3354, 0.6763], ["O", 0.7174, 0.5585, 0.8542], ["O", 0.9202, 0.2051, 0.9573], ["Hf", 0.5373, 0.2847, 0.7109], ["O", 0.1559, 0.8042, 0.9594], ["O", 0.3542, 0.1868, 0.6804], ["O", 0.288, 0.643, 0.6768], ["Hf", 0.8917, 0.9827, 0.7582], ["P", 0.6533, 0.7628, 0.8086], ["Hf", 0.624, 0.9933, 0.7021], ["O", 0.0551, 0.3809, 0.8194], ["Hf", 0.5094, 0.846, 0.9285], ["O", 0.7741, 0.1265, 0.6764], ["P", 0.274, 0.1035, 0.7728], ["Hf", 0.839, 0.0123, 0.9256], ["O", 0.8518, 0.6665, 0.9585], ["Hf", 0.9962, 0.8494, 0.7027], ["Hf", 0.0842, 0.7623, 0.7769]]}, "structure_after_r2scan": {"lattice_angstrom": [[9.567, 5.524, 0.0], [-9.567, 5.524, 0.0], [0.0, 0.0, 44.105]], "sites_fractional": [["Ga", 0.9994, 0.5008, 0.6291], ["Ga", 0.1635, 0.8356, 0.635], ["Ga", 0.0059, 0.0041, 0.635], ["Ga", 0.1701, 0.3336, 0.6352], ["Ga", 0.3323, 0.6663, 0.6355], ["Ga", 0.3364, 0.171, 0.6384], ["Ga", 0.4963, 0.5038, 0.6365], ["Ga", 0.6656, 0.8342, 0.6393], ["Ga", 0.4919, 0.9961, 0.6367], ["Ga", 0.6612, 0.3298, 0.6356], ["Ga", 0.8322, 0.6715, 0.6355], ["Ga", 0.8239, 0.1612, 0.6375], ["N", 0.1661, 0.6686, 0.6207], ["N", 0.3303, 0.0025, 0.6219], ["N", 0.1712, 0.17, 0.6207], ["N", 0.3307, 0.5019, 0.6205], ["N", 0.4994, 0.8326, 0.6221], ["N", 0.4981, 0.3381, 0.6217], ["N", 0.665, 0.6692, 0.6219], ["N", 0.8341, 0.9989, 0.6227], ["N", 0.6597, 0.1626, 0.621], ["N", 0.8315, 0.5014, 0.6222], ["N", 0.9985, 0.8337, 0.6203], ["N", 0.9968, 0.3304, 0.6231], ["Ga", 0.1685, 0.6687, 0.5763], ["Ga", 0.3338, 0.0016, 0.5777], ["Ga", 0.1681, 0.1668, 0.5772], ["Ga", 0.3336, 0.5004, 0.577], ["Ga", 0.501, 0.8338, 0.5779], ["Ga", 0.4986, 0.3338, 0.5778], ["Ga", 0.6658, 0.6675, 0.5779], ["Ga", 0.8328, 0.9988, 0.5782], ["Ga", 0.6652, 0.1654, 0.5775], ["Ga", 0.8311, 0.5003, 0.5768], ["Ga", 0.9998, 0.8336, 0.5768], ["Ga", 0.9994, 0.3306, 0.5772], ["N", 0.0, 0.5, 0.5628], ["N", 0.1667, 0.8333, 0.5628], ["N", 0.0, 0.0, 0.5628], ["N", 0.1667, 0.3333, 0.5628], ["N", 0.3333, 0.6667, 0.5628], ["N", 0.3333, 0.1667, 0.5628], ["N", 0.5, 0.5, 0.5628], ["N", 0.6667, 0.8333, 0.5628], ["N", 0.5, 0.0, 0.5628], ["N", 0.6667, 0.3333, 0.5628], ["N", 0.8333, 0.6667, 0.5628], ["N", 0.8333, 0.1667, 0.5628], ["Ga", 0.0, 0.5, 0.5184], ["Ga", 0.1667, 0.8333, 0.5184], ["Ga", 0.0, 0.0, 0.5184], ["Ga", 0.1667, 0.3333, 0.5184], ["Ga", 0.3333, 0.6667, 0.5184], ["Ga", 0.3333, 0.1667, 0.5184], ["Ga", 0.5, 0.5, 0.5184], ["Ga", 0.6667, 0.8333, 0.5184], ["Ga", 0.5, 0.0, 0.5184], ["Ga", 0.6667, 0.3333, 0.5184], ["Ga", 0.8333, 0.6667, 0.5184], ["Ga", 0.8333, 0.1667, 0.5184], ["N", 0.1667, 0.6667, 0.5039], ["N", 0.3333, 1.0, 0.5039], ["N", 0.1667, 0.1667, 0.5039], ["N", 0.3333, 0.5, 0.5039], ["N", 0.5, 0.8333, 0.5039], ["N", 0.5, 0.3333, 0.5039], ["N", 0.6667, 0.6667, 0.5039], ["N", 0.8333, 1.0, 0.5039], ["N", 0.6667, 0.1667, 0.5039], ["N", 0.8333, 0.5, 0.5039], ["N", 0.0, 0.8333, 0.5039], ["N", 1.0, 0.3333, 0.5039], ["Ga", 0.1667, 0.6667, 0.4595], ["Ga", 0.3333, 1.0, 0.4595], ["Ga", 0.1667, 0.1667, 0.4595], ["Ga", 0.3333, 0.5, 0.4595], ["Ga", 0.5, 0.8333, 0.4595], ["Ga", 0.5, 0.3333, 0.4595], ["Ga", 0.6667, 0.6667, 0.4595], ["Ga", 0.8333, 1.0, 0.4595], ["Ga", 0.6667, 0.1667, 0.4595], ["Ga", 0.8333, 0.5, 0.4595], ["Ga", 0.0, 0.8333, 0.4595], ["Ga", 1.0, 0.3333, 0.4595], ["N", 0.0, 0.5, 0.445], ["N", 0.1667, 0.8333, 0.445], ["N", 0.0, 0.0, 0.445], ["N", 0.1667, 0.3333, 0.445], ["N", 0.3333, 0.6667, 0.445], ["N", 0.3333, 0.1667, 0.445], ["N", 0.5, 0.5, 0.445], ["N", 0.6667, 0.8333, 0.445], ["N", 0.5, 0.0, 0.445], ["N", 0.6667, 0.3333, 0.445], ["N", 0.8333, 0.6667, 0.445], ["N", 0.8333, 0.1667, 0.445], ["Ga", 0.0, 0.5, 0.4006], ["Ga", 0.1667, 0.8333, 0.4006], ["Ga", 0.0, 0.0, 0.4006], ["Ga", 0.1667, 0.3333, 0.4006], ["Ga", 0.3333, 0.6667, 0.4006], ["Ga", 0.3333, 0.1667, 0.4006], ["Ga", 0.5, 0.5, 0.4006], ["Ga", 0.6667, 0.8333, 0.4006], ["Ga", 0.5, 0.0, 0.4006], ["Ga", 0.6667, 0.3333, 0.4006], ["Ga", 0.8333, 0.6667, 0.4006], ["Ga", 0.8333, 0.1667, 0.4006], ["N", 0.1667, 0.6667, 0.3861], ["N", 0.3333, 1.0, 0.3861], ["N", 0.1667, 0.1667, 0.3861], ["N", 0.3333, 0.5, 0.3861], ["N", 0.5, 0.8333, 0.3861], ["N", 0.5, 0.3333, 0.3861], ["N", 0.6667, 0.6667, 0.3861], ["N", 0.8333, 1.0, 0.3861], ["N", 0.6667, 0.1667, 0.3861], ["N", 0.8333, 0.5, 0.3861], ["N", 0.0, 0.8333, 0.3861], ["N", 1.0, 0.3333, 0.3861], ["H", 0.3333, 1.0, 0.363], ["H", 0.1667, 0.1667, 0.363], ["H", 0.3333, 0.5, 0.363], ["H", 0.5, 0.8333, 0.363], ["H", 0.6667, 0.6667, 0.363], ["H", 0.6667, 0.1667, 0.363], ["H", 0.8333, 0.5, 0.363], ["H", 0.0, 0.8333, 0.363], ["H", 1.0, 0.3333, 0.363], ["Ga", 0.9972, 0.5006, 0.0029], ["Ga", 0.1708, 0.8307, 0.0011], ["Ga", 0.0008, 0.9979, 0.0002], ["Ga", 0.1704, 0.3331, 0.0023], ["Ga", 0.3357, 0.6657, 0.0008], ["Ga", 0.3332, 0.1634, 0.9991], ["Ga", 0.5017, 0.498, 0.9994], ["Ga", 0.6715, 0.8438, 0.999], ["Ga", 0.4961, 0.9944, 0.9985], ["Ga", 0.6658, 0.3304, 0.0008], ["Ga", 0.8356, 0.6663, 0.0004], ["Ga", 0.8441, 0.1717, 0.999], ["N", 0.1686, 0.6642, 0.0156], ["N", 0.3345, 0.9987, 0.0152], ["N", 0.1673, 0.1639, 0.0146], ["N", 0.338, 0.5002, 0.0147], ["N", 0.5016, 0.8323, 0.0147], ["N", 0.4991, 0.3313, 0.0144], ["N", 0.6681, 0.6709, 0.0123], ["N", 0.8385, 0.0046, 0.0148], ["N", 0.6697, 0.162, 0.0125], ["N", 0.8302, 0.4992, 0.0162], ["N", 0.0027, 0.8321, 0.0148], ["N", 0.0039, 0.3364, 0.0154], ["Ga", 0.1673, 0.6668, 0.0593], ["Ga", 0.3338, 0.0001, 0.0588], ["Ga", 0.1669, 0.1655, 0.0587], ["Ga", 0.3344, 0.5006, 0.0589], ["Ga", 0.5004, 0.8337, 0.0586], ["Ga", 0.4994, 0.3328, 0.0585], ["Ga", 0.6667, 0.6676, 0.0579], ["Ga", 0.8341, 0.0008, 0.0587], ["Ga", 0.667, 0.1653, 0.0578], ["Ga", 0.8326, 0.5001, 0.0596], ["Ga", 0.0006, 0.8333, 0.0588], ["Ga", 0.0, 0.3333, 0.0593], ["N", 0.0, 0.5, 0.0734], ["N", 0.1667, 0.8333, 0.0734], ["N", 0.0, 0.0, 0.0734], ["N", 0.1667, 0.3333, 0.0734], ["N", 0.3333, 0.6667, 0.0734], ["N", 0.3333, 0.1667, 0.0734], ["N", 0.5, 0.5, 0.0734], ["N", 0.6667, 0.8333, 0.0734], ["N", 0.5, 0.0, 0.0734], ["N", 0.6667, 0.3333, 0.0734], ["N", 0.8333, 0.6667, 0.0734], ["N", 0.8333, 0.1667, 0.0734], ["Ga", 0.0, 0.5, 0.1178], ["Ga", 0.1667, 0.8333, 0.1178], ["Ga", 0.0, 0.0, 0.1178], ["Ga", 0.1667, 0.3333, 0.1178], ["Ga", 0.3333, 0.6667, 0.1178], ["Ga", 0.3333, 0.1667, 0.1178], ["Ga", 0.5, 0.5, 0.1178], ["Ga", 0.6667, 0.8333, 0.1178], ["Ga", 0.5, 0.0, 0.1178], ["Ga", 0.6667, 0.3333, 0.1178], ["Ga", 0.8333, 0.6667, 0.1178], ["Ga", 0.8333, 0.1667, 0.1178], ["N", 0.1667, 0.6667, 0.1323], ["N", 0.3333, 1.0, 0.1323], ["N", 0.1667, 0.1667, 0.1323], ["N", 0.3333, 0.5, 0.1323], ["N", 0.5, 0.8333, 0.1323], ["N", 0.5, 0.3333, 0.1323], ["N", 0.6667, 0.6667, 0.1323], ["N", 0.8333, 1.0, 0.1323], ["N", 0.6667, 0.1667, 0.1323], ["N", 0.8333, 0.5, 0.1323], ["N", 0.0, 0.8333, 0.1323], ["N", 1.0, 0.3333, 0.1323], ["Ga", 0.1667, 0.6667, 0.1767], ["Ga", 0.3333, 1.0, 0.1767], ["Ga", 0.1667, 0.1667, 0.1767], ["Ga", 0.3333, 0.5, 0.1767], ["Ga", 0.5, 0.8333, 0.1767], ["Ga", 0.5, 0.3333, 0.1767], ["Ga", 0.6667, 0.6667, 0.1767], ["Ga", 0.8333, 1.0, 0.1767], ["Ga", 0.6667, 0.1667, 0.1767], ["Ga", 0.8333, 0.5, 0.1767], ["Ga", 0.0, 0.8333, 0.1767], ["Ga", 1.0, 0.3333, 0.1767], ["N", 0.0, 0.5, 0.1912], ["N", 0.1667, 0.8333, 0.1912], ["N", 0.0, 0.0, 0.1912], ["N", 0.1667, 0.3333, 0.1912], ["N", 0.3333, 0.6667, 0.1912], ["N", 0.3333, 0.1667, 0.1912], ["N", 0.5, 0.5, 0.1912], ["N", 0.6667, 0.8333, 0.1912], ["N", 0.5, 0.0, 0.1912], ["N", 0.6667, 0.3333, 0.1912], ["N", 0.8333, 0.6667, 0.1912], ["N", 0.8333, 0.1667, 0.1912], ["Ga", 0.0, 0.5, 0.2355], ["Ga", 0.1667, 0.8333, 0.2355], ["Ga", 0.0, 0.0, 0.2355], ["Ga", 0.1667, 0.3333, 0.2355], ["Ga", 0.3333, 0.6667, 0.2355], ["Ga", 0.3333, 0.1667, 0.2355], ["Ga", 0.5, 0.5, 0.2355], ["Ga", 0.6667, 0.8333, 0.2355], ["Ga", 0.5, 0.0, 0.2355], ["Ga", 0.6667, 0.3333, 0.2355], ["Ga", 0.8333, 0.6667, 0.2355], ["Ga", 0.8333, 0.1667, 0.2355], ["N", 0.1667, 0.6667, 0.2501], ["N", 0.3333, 1.0, 0.2501], ["N", 0.1667, 0.1667, 0.2501], ["N", 0.3333, 0.5, 0.2501], ["N", 0.5, 0.8333, 0.2501], ["N", 0.5, 0.3333, 0.2501], ["N", 0.6667, 0.6667, 0.2501], ["N", 0.8333, 1.0, 0.2501], ["N", 0.6667, 0.1667, 0.2501], ["N", 0.8333, 0.5, 0.2501], ["N", 0.0, 0.8333, 0.2501], ["N", 1.0, 0.3333, 0.2501], ["H", 0.3333, 1.0, 0.2732], ["H", 0.1667, 0.1667, 0.2732], ["H", 0.3333, 0.5, 0.2732], ["H", 0.5, 0.8333, 0.2732], ["H", 0.6667, 0.6667, 0.2732], ["H", 0.6667, 0.1667, 0.2732], ["H", 0.8333, 0.5, 0.2732], ["H", 0.0, 0.8333, 0.2732], ["H", 1.0, 0.3333, 0.2732], ["O", 0.3763, 0.0931, 0.7935], ["Hf", 0.2756, 0.7822, 0.7053], ["O", 0.4508, 0.8551, 0.7309], ["O", 0.3273, 0.6667, 0.959], ["O", 0.1422, 0.8108, 0.6763], ["O", 0.6675, 0.9062, 0.9009], ["Hf", 0.0848, 0.3813, 0.7706], ["Hf", 0.6592, 0.6565, 0.7065], ["O", 0.6514, 0.8332, 0.6817], ["O", 0.6805, 0.9072, 0.9591], ["O", 0.5833, 0.3838, 0.7765], ["O", 0.5674, 0.0683, 0.9137], ["O", 0.6418, 0.1251, 0.7979], ["O", 0.8862, 0.6541, 0.7911], ["O", 0.6945, 0.7885, 0.8419], ["O", 0.4953, 0.4692, 0.9576], ["O", 0.3062, 0.7716, 0.9051], ["P", 0.0622, 0.2851, 0.9379], ["O", 0.0884, 0.4194, 0.9217], ["Hf", 0.4431, 0.4402, 0.7672], ["O", 0.6236, 0.1632, 0.728], ["Hf", 0.1782, 0.799, 0.87], ["O", 0.1252, 0.9708, 0.7801], ["O", 0.1804, 0.9294, 0.9055], ["O", 0.6494, 0.1326, 0.8603], ["O", 0.7437, 0.004, 0.7402], ["O", 0.0505, 0.0299, 0.7291], ["Hf", 0.383, 0.72, 0.7676], ["O", 0.4281, 0.4259, 0.9006], ["O", 0.047, 0.1721, 0.9162], ["O", 0.6468, 0.3158, 0.6756], ["O", 0.2735, 0.2405, 0.7792], ["Hf", 0.0136, 0.8321, 0.935], ["O", 0.2836, 0.8094, 0.7827], ["O", 0.5509, 0.3034, 0.8362], ["O", 0.2324, 0.6093, 0.7324], ["O", 0.9473, 0.169, 0.775], ["Hf", 0.3129, 0.5029, 0.7065], ["O", 0.5257, 0.6623, 0.9235], ["O", 0.6566, 0.4888, 0.7198], ["O", 0.3084, 0.5125, 0.7806], ["Hf", 0.203, 0.191, 0.7067], ["Hf", 0.1597, 0.6265, 0.9348], ["O", 0.0615, 0.0167, 0.6748], ["P", 0.0253, 0.4959, 0.8233], ["Hf", 0.7571, 0.1792, 0.7622], ["O", 0.1019, 0.7774, 0.732], ["Hf", 0.559, 0.3664, 0.8792], ["O", 0.4888, 0.5441, 0.677], ["O", 0.4931, 0.6194, 0.7365], ["O", 0.9818, 0.5071, 0.9613], ["O", 0.0781, 0.5717, 0.7917], ["Hf", 0.8293, 0.753, 0.8659], ["O", 0.6831, 0.3417, 0.9601], ["Hf", 0.5017, 0.1035, 0.8281], ["O", 0.8662, 0.4365, 0.8255], ["O", 0.001, 0.6511, 0.9101], ["O", 0.9703, 0.9611, 0.959], ["O", 0.8352, 0.7063, 0.6767], ["O", 0.4479, 0.9528, 0.9585], ["O", 0.1812, 0.3306, 0.9608], ["O", 0.5443, 0.7939, 0.7986], ["O", 0.6672, 0.5361, 0.9143], ["O", 0.1566, 0.3354, 0.7311], ["O", 0.3381, 0.9335, 0.8479], ["O", 0.3127, 0.1037, 0.7389], ["O", 0.882, 0.8563, 0.9051], ["Hf", 0.3684, 0.0456, 0.9269], ["O", 0.3242, 0.1338, 0.9586], ["O", 0.1045, 0.6032, 0.8484], ["O", 0.8222, 0.1742, 0.9028], ["O", 0.3888, 0.3575, 0.724], ["O", 0.0125, 0.8068, 0.8517], ["P", 0.6902, 0.1704, 0.8931], ["O", 0.7928, 0.8521, 0.7919], ["Hf", 0.8174, 0.4858, 0.9348], ["P", 0.5228, 0.5258, 0.9254], ["O", 0.6015, 0.6025, 0.8008], ["O", 0.4311, 0.1822, 0.8932], ["O", 0.9092, 0.3694, 0.7563], ["O", 0.8299, 0.7989, 0.7306], ["O", 0.4486, 0.9467, 0.6777], ["Hf", 0.7234, 0.4889, 0.8095], ["O", 0.7167, 0.3273, 0.8976], ["O", 0.2016, 0.3353, 0.6761], ["O", 0.7195, 0.5542, 0.8543], ["O", 0.9174, 0.1995, 0.9573], ["Hf", 0.5408, 0.2846, 0.7116], ["O", 0.1549, 0.8006, 0.9593], ["O", 0.3572, 0.1861, 0.6804], ["O", 0.291, 0.6426, 0.6768], ["Hf", 0.8968, 0.9809, 0.7583], ["P", 0.6555, 0.7591, 0.8083], ["Hf", 0.6274, 0.9932, 0.7024], ["O", 0.0575, 0.3778, 0.8193], ["Hf", 0.5077, 0.8404, 0.9282], ["O", 0.7777, 0.1277, 0.6767], ["P", 0.273, 0.102, 0.7729], ["Hf", 0.8377, 0.0061, 0.9253], ["O", 0.8503, 0.6613, 0.9583], ["Hf", 0.9995, 0.8475, 0.7028], ["Hf", 0.0844, 0.7601, 0.7773]]}, "definitions": "The barrier for holes is the channel's valence edge less the insulator's, and that for electrons is the insulator's conduction edge less the channel's. By our own rule, the glass's valence edge passes over one filled level for every 20 anions, which in oxides usually puts it 0.2 to 0.7 eV under the highest, and with nitrogen can put it further. Its conduction edge passes over up to as many empty levels that are spread over fewer than ten atoms.", "run_times": ["r²SCAN and HSE06 on the channel's crystal (4 atoms): 11 s on 16 vCPUs (Intel Xeon).", "melt, quench and vibrations of the glass with PET-MAD, 6 runs (93 atoms): 1,009 to 1,897 s each on 4 vCPUs (AMD EPYC, Intel Xeon).", "r²SCAN relaxation of the glass in the DFT code, 6 runs (93 atoms): 113 to 845 s each on 16 vCPUs (AMD EPYC).", "levels of the glass in the DFT code, once with HSE06 and twice with dielectric-dependent PBE0, 6 runs (93 atoms): 370 to 1,429 s each on 16 vCPUs (AMD EPYC, Intel Xeon).", "melt and quench of the insulator on the channel with PET-MAD, 10 runs (270 atoms): 694 to 1,457 s each on 16 vCPUs (AMD EPYC, Intel Xeon).", "r²SCAN relaxation of the stack in the DFT code, 10 runs (360 atoms): 513 to 949 s each on 16 vCPUs (Intel Xeon)."]}